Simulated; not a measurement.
{"formula": "Ba2LaCu2CoO7", "space_group": "Pmmm", "property": "relaxed structure and formation energy", "method": {"name": "r²SCAN+U (U = 3 eV on Cu and 2.3 eV on Co)", "program": "dft", "known_error": "On oxides, oxysalts and halides of mono- and divalent Cu in our tests, each left out of the fit of its elements' energies, it missed measured formation enthalpies by 0.02 eV per atom on average. Its competing phases and elements may have used any of our builds. Put on one zero, their energies agreed within 0.13 meV per atom in nine of ten, but about one magnetic run in fifty ended in another state."}, "notes": ["A learned potential took the relaxation's first steps, and DFT finished it. No distortion of lower symmetry was looked for, except any that an order of spins or orbitals brings, so the crystal may be unstable against one.", "The hull is built from a list of measured and predicted phases of these elements, in the same method. Most of those were relaxed by a learned potential and then loosely by DFT, which in a few left the potential's cell as it was.", "The energies of the metals with a U, and of O₂, F₂ and Cl₂, each have a shift that is fitted to measured formation enthalpies.", "A label such as O1 counts that element's sites, in the structure's order.", "The formation energy is relative to bcc Ba, double hcp La, Cu's fitted energy, Co's fitted energy and O₂'s fitted energy.", "Our list of phases has no other structure of this formula, so none was compared.", "The relaxed crystal is itself among the listed phases, one from the Materials Project.", "Its gap is called direct or indirect in the zone of the magnetic cell, which is twice as large as the crystal's primitive cell and folds its bands.", "In our tests on ten oxides and oxychlorides of divalent Cu, the gap in r²SCAN with a U missed measured ones by 0.4 eV on average, and was from 1.0 too narrow to 0.4 too wide.", "r²SCAN+U can choose the wrong magnetic order, or give one to a crystal that really has none.", "Where Cu is beyond divalent, the gap and the moments can be false: r²SCAN with a U gave both to LaCuO₃, whose films are paramagnetic metals (Wang et al., arXiv:2504.07369, 2025)."], "caution": "Some of these results are doubtful; see the notes after them.", "values": {"formation_energy_eV_per_atom": -2.144, "energy_above_hull_meV_per_atom": 18, "band_gap_eV": 0.53, "gap_is_direct": true, "least_direct_gap_eV": 0.53, "density_g_per_cm3": 6.52, "volume_Å3_per_atom": 13.94, "magnetic_order": "antiferromagnetic", "kind_of_order_is_decided_in_this_method": true, "net_moment_μB_per_formula_unit": 0.0, "dimensions_of_bonding": 3, "is_polar": false, "nearest_neighbours_Å": {"Co–O": 1.79, "Cu–O": 1.97, "La–O": 2.51, "Ba–O": 2.79}, "neighbours": {"Ba": "10 O (4 at 2.79, 2 at 2.91 and 4 at 2.92 Å)", "La": "8 O (4 at 2.51 and 4 at 2.52 Å) [LaO₈ cube]", "Cu": "5 O (4 at 1.97 and 1 at 2.33 Å) [CuO₅ square pyramid]", "Co": "4 O (2 at 1.79 and 2 at 1.96 Å) [CoO₄ square]", "O1": "2 Co at 1.96 Å (180° apart) and 4 Ba at 2.92 Å", "O2 and O3": "2 Cu at 1.97 Å (167 to 168° apart), 2 La at 2.51 to 2.52 Å and 2 Ba at 2.91 to 2.92 Å", "O4": "1 Co at 1.79 Å, 1 Cu at 2.33 Å (Co–O–Cu 180°) and 4 Ba at 2.79 Å"}, "shortest_distances_of_other_pairs_Å": {"La–Cu": 3.3, "Ba–Cu": 3.39, "Ba–Co": 3.52, "Cu–Cu": 3.58, "Ba–La": 3.74, "Ba–Ba": 3.92, "La–La": 3.92, "Co–Co": 3.92}, "lowest_mixture_of_other_formulas": [{"formula": "BaLaCoO4", "space_group": "P2_12_12_1", "share_of_atoms": 0.538, "formation_energy_eV_per_atom": -2.69, "structure_is_by_analogy": true}, {"formula": "BaCuO2", "space_group": "Cmcm", "share_of_atoms": 0.308, "formation_energy_eV_per_atom": -1.914, "structure_is_from": "the Materials Project"}, {"formula": "CuO", "space_group": "C2/c", "share_of_atoms": 0.154, "formation_energy_eV_per_atom": -0.813, "structure_is_from": "the Materials Project"}], "energy_above_that_mixture_meV_per_atom": 18}, "structure": {"cell": {"a": 3.917, "b": 3.916, "c": 11.815}, "sites": [["Ba", "2q", 0, 0, 0.3164], ["La", "1a", 0, 0, 0], ["Cu", "2t", 0.5, 0.5, 0.1515], ["Co", "1h", 0.5, 0.5, 0.5], ["O", "1d", 0.5, 0, 0.5], ["O", "2r", 0, 0.5, 0.1346], ["O", "2s", 0.5, 0, 0.1328], ["O", "2t", 0.5, 0.5, 0.3484]], "relaxed_in": "r²SCAN+U (U = 3 eV on Cu and 2.3 eV on Co)", "before_relaxation": {"source": "a calculated one from the Materials Project", "space_group": "Pmmm", "cell": {"a": 3.933, "b": 3.961, "c": 12.007}, "sites": [["Ba", "2q", 0, 0, 0.3167], ["La", "1a", 0, 0, 0], ["Cu", "2t", 0.5, 0.5, 0.1463], ["Co", "1h", 0.5, 0.5, 0.5], ["O", "1d", 0.5, 0, 0.5], ["O", "2r", 0, 0.5, 0.1315], ["O", "2s", 0.5, 0, 0.1305], ["O", "2t", 0.5, 0.5, 0.3499]]}}, "notes_on_the_results": {"notes": ["Through its 10 O, Ba shares faces with 4 Ba, 1 La and 4 Cu, edges with 1 Ba and 4 Co, and corners with 6 Ba and 4 La. Through its 8 O, La shares faces with 2 Ba, edges with 4 La and 8 Cu, and corners with 8 Ba. Through its 5 O, Cu shares faces with 4 Ba, edges with 4 La, and corners with 4 Cu (Cu–O–Cu 167 to 168°) and 1 Co. Through its 4 O, Co shares edges with 8 Ba, and corners with 2 Cu and 2 Co (Co–O–Co 180°).", "Occupations of the d shells' natural orbitals, out of 1 for each spin, with U = 2.3 eV on Co and 3 eV on Cu: Cu, majority 1.00 × 3, 0.98, 0.97 and minority 1.00 × 3, 0.96, 0.44; Co, majority 1.00 × 3, 0.96, 0.59 and minority 1.00, 0.93, 0.41, 0.17, 0.16.", "The electrons with a U may settle in several states, and this is the lowest that a search found in this cell. The orbitals with a U have less symmetry than the starting structure, and the atoms were free to follow."]}, "run_times": {"relaxation_and_ground_state": ["The learned potential PET-OMat, first guess at the structure, which DFT may not use (13 atoms): 12 s on 4 vCPUs (AMD EPYC).", "r²SCAN+U single point, 6 runs: from 16 s to 23 s (both of those: 13 atoms, 50 k-points, spin-polarised) on 4 vCPUs (AMD EPYC), summing to 2.0 min.", "r²SCAN+U single point, 17 runs (spin-polarised, light settings): from 14 s (13 atoms, 144 k-points) to 20 s (26 atoms, 72 k-points) on 16 vCPUs (AMD EPYC), summing to 4.8 min.", "r²SCAN+U search for the lowest filling of the orbitals, 2 runs (spin-polarised, light settings): 21 s (26 atoms, 9 k-points) and 2.5 min (13 atoms, 12 k-points) on 4 vCPUs (AMD EPYC).", "r²SCAN+U single point (13 atoms, 50 k-points, spin-polarised): 40 s on 4 vCPUs (AMD EPYC).", "r²SCAN+U relaxation, 9 runs (spin-polarised): from 25 s (13 atoms, 200 k-points, 7 steps) to 74 s (26 atoms, 100 k-points, 8 steps) on 16 vCPUs (AMD EPYC), summing to 7.1 min.", "r²SCAN+U single point with band energies, 2 runs (26 atoms, 100 k-points, spin-polarised): 29 s (bands at 28 k-points) and 67 s (bands at 114 k-points) on 16 vCPUs (AMD EPYC).", "Together these used 4.0 vCPU-hours."]}}